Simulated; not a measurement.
{"formula": "AgPd(BF4)F2", "space_group": "P1", "property": "infrared spectrum", "method": {"name": "r²SCAN, from the harmonic vibrations at Γ and the Born charges", "program": "dft", "known_error": "In our tests of r²SCAN on 200 measured infrared and Raman lines of 41 crystals, half of the frequencies were within 1.6% and nine in ten within 7%, soft ones worst, but no intensity was compared with a measurement."}, "notes": ["By symmetry, the optical modes are 24A, seen in both Raman and infrared spectra.", "Only a few kinds of bond are examined in naming a mode's motion, so it may also stretch others.", "The lines are at their harmonic, transverse frequencies. Stability away from Γ wasn't calculated. Intensities are areas, averaged over directions and for a mole of the formula as it's written. A relative one has the largest as 100. Only the main shares of the kinetic energy are given.", "The remaining notes are on the crystal's structure and ground state.", "r²SCAN puts Cu's and Ag's filled d levels too high, so such a compound's gap is typically 1 to 2 eV too narrow, and can close."], "caution": "Some of these results are doubtful; see the notes after them.", "values": {"infrared_active_lines": 24, "strongest_line_cm-1": 1046, "its_intensity_km_per_mol": 935, "total_intensity_km_per_mol": 3130, "highest_polar_longitudinal_frequency_cm-1": 1174, "lines": [{"frequency_cm-1": 52, "symmetry": "A", "relative_intensity": 0, "raman_active": true, "kinetic_energy": "F 50%, Ag 41%"}, {"frequency_cm-1": 54, "symmetry": "A", "relative_intensity": 2, "raman_active": true, "kinetic_energy": "Ag 63%, F 24%"}, {"frequency_cm-1": 85, "symmetry": "A", "relative_intensity": 0, "raman_active": true, "kinetic_energy": "F 64%, Pd 24%"}, {"frequency_cm-1": 98, "symmetry": "A", "relative_intensity": 0, "raman_active": true, "kinetic_energy": "F 84%"}, {"frequency_cm-1": 115, "symmetry": "A", "relative_intensity": 0, "raman_active": true, "kinetic_energy": "F 60%, Ag 29%"}, {"frequency_cm-1": 130, "symmetry": "A", "relative_intensity": 2, "raman_active": true, "kinetic_energy": "F 69%, Ag 25%"}, {"frequency_cm-1": 143, "symmetry": "A", "relative_intensity": 2, "raman_active": true, "kinetic_energy": "F 81%, Pd 16%"}, {"frequency_cm-1": 156, "symmetry": "A", "relative_intensity": 0, "raman_active": true, "kinetic_energy": "F 56%, Pd 38%"}, {"frequency_cm-1": 172, "symmetry": "A", "relative_intensity": 0, "raman_active": true, "kinetic_energy": "F 87%"}, {"frequency_cm-1": 214, "symmetry": "A", "relative_intensity": 2, "raman_active": true, "kinetic_energy": "F 78%, Pd 18%"}, {"frequency_cm-1": 235, "symmetry": "A", "relative_intensity": 2, "raman_active": true, "kinetic_energy": "F 85%"}, {"frequency_cm-1": 277, "symmetry": "A", "relative_intensity": 5, "raman_active": true, "kinetic_energy": "F 84%"}, {"frequency_cm-1": 286, "symmetry": "A", "relative_intensity": 5, "raman_active": true, "kinetic_energy": "F 79%, Pd 16%"}, {"frequency_cm-1": 347, "symmetry": "A", "relative_intensity": 0, "raman_active": true, "kinetic_energy": "F 98%", "motion": "bends BF₄ groups"}, {"frequency_cm-1": 404, "symmetry": "A", "relative_intensity": 0, "raman_active": true, "kinetic_energy": "F 98%", "motion": "bends BF₄ groups"}, {"frequency_cm-1": 484, "symmetry": "A", "relative_intensity": 21, "raman_active": true, "kinetic_energy": "F 83%, Pd 16%", "motion": "stretches Pd–F"}, {"frequency_cm-1": 506, "symmetry": "A", "relative_intensity": 1, "raman_active": true, "kinetic_energy": "F 91%", "motion": "bends BF₄ groups"}, {"frequency_cm-1": 523, "symmetry": "A", "relative_intensity": 2, "raman_active": true, "kinetic_energy": "F 93%", "motion": "bends BF₄ groups"}, {"frequency_cm-1": 552, "symmetry": "A", "relative_intensity": 5, "raman_active": true, "kinetic_energy": "F 94%", "motion": "bends BF₄ groups"}, {"frequency_cm-1": 563, "symmetry": "A", "relative_intensity": 9, "raman_active": true, "kinetic_energy": "F 84%, Pd 16%", "motion": "stretches Pd–F"}, {"frequency_cm-1": 755, "symmetry": "A", "relative_intensity": 10, "raman_active": true, "kinetic_energy": "F 93%", "motion": "stretches B–F"}, {"frequency_cm-1": 891, "symmetry": "A", "relative_intensity": 87, "raman_active": true, "kinetic_energy": "B 80%, F 20%", "motion": "stretches B–F antisymmetrically"}, {"frequency_cm-1": 1046, "symmetry": "A", "relative_intensity": 100, "raman_active": true, "kinetic_energy": "B 77%, F 23%", "motion": "stretches B–F antisymmetrically"}, {"frequency_cm-1": 1131, "symmetry": "A", "relative_intensity": 76, "raman_active": true, "kinetic_energy": "B 78%, F 22%", "motion": "stretches B–F antisymmetrically"}]}, "structure": {"cell": {"a": 4.381, "b": 4.688, "c": 6.905, "alpha": 87.29, "beta": 93.88, "gamma": 62.57}, "sites": [["Ag", "1a", 0, 0, 0], ["Pd", "1a", 0.5216, 0.1862, 0.3674], ["B", "1a", 0.6114, 0.6376, 0.6684], ["F", "1a", 0.2911, 0.8896, 0.6847], ["F", "1a", 0.2825, 0.6218, 0.2553], ["F", "1a", 0.4837, 0.0568, 0.1065], ["F", "1a", 0.5786, 0.3498, 0.6366], ["F", "1a", 0.7556, 0.7083, 0.5055], ["F", "1a", 0.8362, 0.5664, 0.8345]], "relaxed_in": "r²SCAN", "starting_structure": "a calculated one from the Alexandria database"}, "ground_state": {"method": "r²SCAN", "program": "dft", "energy_above_hull_meV_per_atom": 115, "magnetic_order": "none"}, "notes_on_the_results": {"notes": ["The second strongest line, at 891 cm⁻¹, is 87% as strong as the strongest, so a small error could make them change places.", "The Born charges, as means over directions and each element's atoms, are 1.24 for Ag, 1.58 for Pd, 2.62 for B and −0.91 for F. A line's dipole needn't follow from the mean Born charges, since their principal values run from 0.48 to 2.53 for Pd and from −2.03 to −0.15 for F.", "The remaining notes are on the crystal's structure and ground state.", "The crystal's relaxation moved far from the starting structure."]}, "run_times": {"this_property": ["r²SCAN DFPT Γ-point phonons, permittivity and Born charges with their ground state (9 atoms, 196 k-points, further k-points of its own for the field's response): 58 s on 16 vCPUs (Intel Xeon)."]}}